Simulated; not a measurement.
{"formula": "Ba2YInTe5", "space_group": "Cmc2_1", "property": "electric field gradients and quadrupole couplings", "method": {"name": "r²SCAN+rVV10", "program": "dft", "known_error": "In our tests on 74 crystals, 83 quadrupole couplings of various elements lay typically 10% from the measured ones, and within 25% four times in five, though small ones can be far off."}, "notes": ["The gradients are for atoms at rest. Vzz is the tensor's principal value of largest size. A coupling is the size of eQVzz/h, for the isotope's tabulated quadrupole moment Q (Stone, IAEA, INDC(NDS)-0833, 2021). A site's number counts its element's sites in the structure's order.", "Spin–orbit coupling is left out, which can move the gradients at and beside In and Te. In our tests it moved some heavy elements' by next to nothing, and Bi's in Bi₂Se₃ by over half.", "The remaining notes are on the crystal's structure and ground state.", "Without spin–orbit coupling, a narrow gap in r²SCAN+rVV10 of a compound of Sb, Te, Hg or Tl can be too wide as well as too narrow.", "With spin–orbit coupling a gap in r²SCAN+rVV10 is usually too narrow, so it needn't be nearer the real one than the gap without."], "caution": "Some of these results are doubtful; see the notes after them.", "structure": {"cell": {"a": 4.545, "b": 20.228, "c": 14.189}, "sites": [["Ba", "4a", 0, 0.1191, 0], ["Ba", "4a", 0, 0.1304, 0.3663], ["Y", "4a", 0, 0.2088, 0.6642], ["In", "4a", 0, 0.444, 0.249], ["Te", "4a", 0, 0.049, 0.6316], ["Te", "4a", 0, 0.2922, 0.0207], ["Te", "4a", 0, 0.3097, 0.3174], ["Te", "4a", 0, 0.3563, 0.681], ["Te", "4a", 0, 0.4956, 0.921]], "relaxed_in": "r²SCAN+rVV10", "starting_structure": "a measured one from the Crystallography Open Database"}, "values": {"sites": {"Ba1": {"Vzz_1e21_V_per_m2": -3.95, "asymmetry": 0.92, "isotope": "137Ba", "quadrupole_coupling_size_MHz": 22.5, "highest_NQR_line_MHz": 12.8}, "Ba2": {"Vzz_1e21_V_per_m2": -4.03, "asymmetry": 0.89, "isotope": "137Ba", "quadrupole_coupling_size_MHz": 23.0, "highest_NQR_line_MHz": 12.9}, "Y": {"Vzz_1e21_V_per_m2": 1.32, "asymmetry": 0.26}, "In": {"Vzz_1e21_V_per_m2": 8.17, "asymmetry": 0.93, "Vzz_axis": "towards a neighbouring Te", "isotope": "115In", "quadrupole_coupling_size_MHz": 153, "highest_NQR_line_MHz": 23.5}, "Te1": {"Vzz_1e21_V_per_m2": -31.8, "asymmetry": 0.77}, "Te2": {"Vzz_1e21_V_per_m2": -5.41, "asymmetry": 0.74}, "Te3": {"Vzz_1e21_V_per_m2": 19.6, "asymmetry": 0.3}, "Te4": {"Vzz_1e21_V_per_m2": 3.91, "asymmetry": 0.94}, "Te5": {"Vzz_1e21_V_per_m2": 41.7, "asymmetry": 0.02}}}, "ground_state": {"method": "r²SCAN+rVV10", "program": "dft", "energy_above_hull_meV_per_atom": 0, "magnetic_order": "none"}, "notes_on_the_results": {"notes": ["By Löwdin's projections, In's p orbital along the axis of Vzz holds 0.55 electrons, and the two across it 0.62 each on average. These counts move charge from anions to cations, so they compare only between sites with like neighbours, and to about 0.03 electron. In our tests an imbalance of under 0.2 electron followed the gradient poorly.", "Where the asymmetry is near 1, Vzz's sign and axis say little."]}, "run_times": {"this_property": ["r²SCAN+rVV10 single point with electric field gradients (18 atoms, 81 k-points): 27 s on 16 vCPUs (AMD EPYC).", "r²SCAN+rVV10 single point (18 atoms, 81 k-points): 31 s on 16 vCPUs (AMD EPYC).", "Together these used 15 vCPU-minutes."]}}